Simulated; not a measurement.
{"formula": "MnPdO4", "space_group": "C2/m", "property": "electronic permittivity and Born charges", "method": {"name": "HSE06 perturbation theory, with the ions held, on the structure from r²SCAN+U+rVV10 (U = 1.7 eV on Mn), in its magnetic order", "program": "dft", "known_error": "In our tests of HSE06 on 15 magnetic insulators, beside four in which it gave no value or didn't finish, the electronic permittivity was typically 6% from the measured one, and no crystal's mean error was much over 10%, except in two compounds of Eu, whose values were 20 and 51% too high, but no tested crystal was made of layers or chains."}, "notes": ["The indices and the reflectance, at normal incidence, hold well below the gap and above the vibrations, and the polarisability is by Clausius and Mossotti's relation. A single permittivity is a mean over directions, and the single index and the reflectance follow from the mean electronic permittivity. The principal indices are listed lowest first, and the birefringence is their spread.", "Tensors have x along a and y in the plane of a and b, and a Born tensor is that of the atom at its site's listed position, with a row for each direction of the field. An element's sites are numbered in the structure's order.", "The structure's stability wasn't tested in HSE06.", "The remaining notes are on the crystal's structure and ground state.", "In our tests on oxides, the gap in r²SCAN with a U missed measured ones by 0.5 eV on average, and was about as often too wide as too narrow.", "r²SCAN+U+rVV10 can choose the wrong magnetic order, or give one to a crystal that really has none."], "structure": {"cell": {"a": 10.031, "b": 2.944, "c": 5.13, "beta": 120.54}, "sites": [["Mn", "2a", 0, 0, 0], ["Pd", "2d", 0, 0.5, 0.5], ["O", "4i", 0.1129, 0, 0.7926], ["O", "4i", 0.3896, 0, 0.7354]], "relaxed_in": "r²SCAN+U+rVV10 (U = 1.7 eV on Mn)", "starting_structure": "a calculated one from the Alexandria database"}, "values": {"electronic_permittivity": 7.5, "refractive_index": 2.74, "principal_refractive_indices": [1.807, 3.078, 3.125], "birefringence": 1.318, "reflectance_below_the_gap": 0.216, "electronic_polarisability_Å3_per_formula_unit": 10.7, "electronic_permittivity_tensor": [[4.9, 0, -2.82], [0, 9.47, 0], [-2.82, 0, 8.13]], "born_charges_e": [{"site": "Mn", "mean": 4.62, "tensor": [[2.58, 0, -2.29], [0, 6.11, 0], [-2.32, 0, 5.17]]}, {"site": "Pd", "mean": 3.73, "tensor": [[1.93, 0, -1.85], [0, 4.95, 0], [-1.75, 0, 4.31]]}, {"site": "O1", "mean": -2.05, "tensor": [[-1.12, 0, 0.99], [0, -2.68, 0], [1.1, 0, -2.35]]}, {"site": "O2", "mean": -2.12, "tensor": [[-1.13, 0, 1.08], [0, -2.85, 0], [0.94, 0, -2.39]]}]}, "ground_state": {"method": "r²SCAN+U+rVV10", "program": "dft", "energy_above_hull_meV_per_atom": 76, "magnetic_order": "antiferromagnetic"}, "notes_on_the_results": {"notes": ["Light that passes straight through the layers has indices of 3.078 and 3.125, which differ by 0.047."]}, "run_times": {"this_property": ["HSE06 single point (12 atoms, 36 k-points, spin-polarised): 20 s on 16 vCPUs (AMD EPYC).", "HSE06 DFPT permittivity and Born charges with their ground state (12 atoms, 36 k-points, further k-points of its own for the field's response, spin-polarised): 5.5 min on 16 vCPUs (AMD EPYC).", "Together these used 93 vCPU-minutes."]}}